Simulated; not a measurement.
{"formula": "Cu2O3", "space_group": "Fdd2", "property": "orbital make-up of the electronic states", "method": {"name": "r²SCAN, with Löwdin's projections of the states", "program": "our DFT code", "known_error": "In our tests on 61 crystals, our DFT code and VASP agreed within 0.05 eV on a centre and 1 point on a share nine times in ten, but another choice of orbitals often changes a share by 10 to 60% of itself, and typically moves a centre by 0.1 eV, or by 0.3 for an early metal's d and 0.7 for a metal's p."}, "notes": ["Our DFT code projects the states on free atoms' orbitals, made orthogonal by Löwdin's method, and our own script averages over energy, so counts and shares are approximate.", "A shell's centre is the mean energy of the middle 80% of its filled states, over all its element's atoms, and its marks are the means around their 10% and 90% points. Its count includes its share of the bonds, so a formally empty shell has one too.", "What a shell has below the lowest energy that is counted, as in the 2s bands of N, O and F, is left out, so its count can be short.", "Energies are from the valence-band top, and states are counted down to −12 eV. A shell may have gaps between its marks, so its centre is a mean and needn't be a level. Weight in a distant band can pull a mark far out, and the centre too.", "The shares of the highest filled and the lowest empty state are means over any states that are degenerate with them. Those within 0.3 eV can differ, since a flatter band nearby can outweigh that state.", "The rest of the states lies in shells that aren't named, such as most elements' outer s, or in no orbital, as between the atoms. Most metals' empty p shells aren't projected on, so their neighbours' counts and shares take in part of that weight."], "caution": "The crystal's structure or ground state is in some doubt; see the notes after the results.", "structure": {"cell": {"a": 9.577, "b": 11.875, "c": 3.446}, "sites": [["Cu", "16b", 0.1165, 0.2031, 0], ["O", "8a", 0, 0, 0.0763], ["O", "16b", 0.018, 0.3318, 0.1223]], "relaxed_in": "r²SCAN", "starting_structure": "a calculated one from the Alexandria database"}, "values": {"filled_shells": {"Cu 3d": {"electrons_per_atom": 9.0, "centre_eV": -2.97, "lower_mark_eV": -5.6, "upper_mark_eV": -1.2}, "O 2p": {"electrons_per_atom": 4.9, "centre_eV": -3.32, "lower_mark_eV": -6.1, "upper_mark_eV": -0.4}}, "shares_within_0.3_eV_of_the_valence_band_top_percent": {"O 2p": 80, "Cu 3d": 19, "the rest": 2}, "shares_within_0.3_eV_of_the_conduction_band_bottom_percent": {"O 2p": 48, "Cu 3d": 45, "the rest": 7}, "shares_of_the_highest_filled_state_percent": {"O 2p": 88, "Cu 3d": 11, "the rest": 1}, "shares_of_the_lowest_empty_state_percent": {"Cu 3d": 47, "O 2p": 46, "the rest": 8}}, "ground_state": {"method": "r²SCAN", "program": "our DFT code", "energy_above_hull_meV_per_atom": 73, "magnetic_order": "none"}, "notes_on_the_results": {"notes": ["The remaining notes are on the crystal's structure and ground state.", "In r²SCAN, a gap as narrow as this crystal's is often half the real one, or less."]}, "run_times": {"this_property": ["Our DFT code, r²SCAN single point with density of states (10 atoms, 9×9×9 k-mesh, 18×18×18 k-mesh for the density of states): 80 s on 16 vCPUs (AMD EPYC)."]}}